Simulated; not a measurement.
{"formula": "NiIr2Ge3", "space_group": "R-3c", "property": "Mössbauer parameters", "of": {"nucleus": "193Ir"}, "method": {"name": "r²SCAN", "program": "dft", "known_error": "These runs use's own PAW data, which differ from the ground state's."}, "notes": ["Spin–orbit coupling is left out, which can move the gradients at and beside Ir. In our tests it moved some heavy elements' by next to nothing, and Bi's in Bi₂Se₃ by over half."], "structure": {"cell": {"a": 6.395, "c": 15.816}, "sites": [["Ni", "6b", 0, 0, 0], ["Ir", "12c", 0, 0, 0.1634], ["Ge", "18e", 0.3375, 0, 0.25]], "relaxed_in": "r²SCAN", "starting_structure": "a calculated one from the Alexandria database"}, "values": {"sites": {"Ir": {"isomer_shift_mm_per_s": 0.2, "quadrupole_splitting_mm_per_s": -3.71, "Vzz_1e21_V_per_m2": -24.1, "asymmetry": 0, "Vzz_axis": "along c (along its bonds to Ir and Ni)"}}}, "ground_state": {"method": "r²SCAN", "program": "dft", "energy_above_hull_meV_per_atom": 45, "magnetic_order": "none"}, "notes_on_the_results": {"notes": ["The parameters are for atoms at rest. Velocities are for the γ ray of 73 keV. The splitting has the sign of eQVzz, for the ground level's tabulated quadrupole moment Q of +751 mb (Stone, IAEA, INDC(NDS)-0833, 2021).", "By Löwdin's projections in the DFT code, Ir's d orbitals hold 8.09 electrons, and dxy + dx²−y² − (dxz + dyz)/2 − dz² is +0.13, with z along the axis of Vzz. These counts move charge from anions to cations, so they compare only between sites with like neighbours, and to about 0.03 electron. A positive imbalance makes Vzz more positive, but uneven p orbitals, which aren't counted, often outweigh it.", "The isomer shift is against Ir metal, from the density at the nucleus by a straight line that is fitted to the measured shifts of 7 sites. So few sites make the known error itself unsure, and five of them are complex ions, which we calculated in salts of our own choice."]}, "run_times": {"this_property": ["r²SCAN single point with electric field gradients (12 atoms, 1,024 k-points): 2.0 min on 4 vCPUs (Intel Xeon).", "r²SCAN single point with electric field gradients on a coarser k-mesh as a check (12 atoms, 8×8×8 k-mesh): 28 s on 4 vCPUs (Intel Xeon).", "r²SCAN single point (12 atoms, 8×8×8 k-mesh): 29 s on 4 vCPUs (AMD EPYC).", "Together these used 12 vCPU-minutes."]}}